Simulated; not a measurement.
{"material": "amorphous SiO₂/largely crystalline HfO₂ with an oxide layer of 75% Y and 25% Eu", "family": "dipole layers between amorphous silica and largely crystalline hafnia", "design": {"dopant": "Y", "codopant": "Eu", "share": 25}, "added_cations_1e14_per_cm2": {"Eu": 1.81, "Y": 5.44}, "method": "Learned potentials made this structure. NEP89 quenched the two films, and PET-MAD relaxed them, and then, with every mass set to 25 u, melted the middle of the stack at 5000 K, held it at 3200 K for 4.5 ps, cooled it to 1400 K in 9 ps and then to 100 K, and relaxed it. r²SCAN in VASP at 420 eV (PAW, Γ point, dipole correction) then relaxed it for up to 12 steps, towards 0.12 eV/Å. Atoms tagged 0 stayed where the potentials put them, and those tagged 2 moved as one body. A threshold shift is the vacuum step of a blank, which is the same stack with a layer of HfO₂, less this stack's. The learned potential is poor for open 4f shells, so it melted Y in place of Eu, and only the DFT relaxation tells the two apart. There Eu is trivalent, with its 4f electrons held in the core, so their levels are left out of the gap. Our DFT code has no PAW file of Eu, Gd or Yb with 4f in the core, so VASP calculated these cells. The undoped ones are our DFT code's.", "check_against_measurements": "This method missed its check: for six elements, differences between mean shifts were 0.32 V off, where 0.25 was allowed and predicting no change gives 0.44. That supports a large change's direction, and not its size. The other quantities are unchecked. No measured shift was compared for Eu. Measured with Y alone, in other stacks: −0.14 V for 0.1 nm of its oxide, and −0.22 V for 0.7 nm (Zheng et al., IEEE Transactions on Electron Devices, 2022).", "limits": "There is no silicon channel, gate metal or fixed charge, and the layer was put at the interface by hand. The potentials have no explicit long-range electrostatics. PET-MAD's energies favour large dipoles more than r²SCAN's do, so it probably exaggerates differences between layers. The slab's free faces can set its gap. The melt's height is fixed by an assumed volume for each oxide, which the added thickness mostly repeats.", "note": "This is one small glass. Its step scatters from glass to glass by 0.6 to 1.2 V, depending on the layer, so only the mean of many is a prediction. A state's shares are of its weight inside VASP's PAW spheres, and another division would give other shares.", "zero_of_the_shifts": "The blank only adds HfO₂ to HfO₂, which should shift nothing, yet its vacuum step lies 0.26 ± 0.05 V from that of the stack with no layer, for an unknown cause. So the zero of these shifts is unsure by about that much, and those from the blank were mostly more negative than the measured ones.", "threshold_shift_of_all_cells_V": {"mean": -0.601, "standard_error": 0.073, "cells": 128, "mean_from_the_stack_with_no_layer": -0.336}, "r2SCAN": {"vacuum_step_hafnia_less_silica_eV": -1.43, "slab_gap_eV": 4.279, "highest_filled_state_shares": {"O": 0.95, "Si": 0.0, "Hf": 0.05, "Eu": 0.0, "Y": 0.0}, "lowest_empty_state_shares": {"O": 0.18, "Si": 0.0, "Hf": 0.76, "Eu": 0.02, "Y": 0.04}, "threshold_shift_V": 0.007, "largest_force_left_eV_per_angstrom": 0.08, "dopants": {"Eu": {"effective_coordination_number": 6.12, "oxygen_bond_angstrom": 2.367, "share_of_its_oxygens_on_Si": 0.09, "share_of_its_oxygens_on_Hf": 0.82}, "Y": {"effective_coordination_number": 4.66, "oxygen_bond_angstrom": 2.23, "share_of_its_oxygens_on_Si": 0.5, "share_of_its_oxygens_on_Hf": 0.55}}, "Si_O_Si_bridges": 43, "oxygens_on_one_Si": 10, "O_O_bonds": 0}, "structure_from_the_learned_potentials": {"cell_angstrom": [10.5, 10.5, 29.0], "elements": "O O Si O O O O O O Si Si O Si Si Si O O O Si O O O Si O O O Si Si O O Si O O O Si O Si O O Si O O O O O Si O Si O Si Si O O Si Si Si O O O O O Si O O O O Si Si O O O O Hf Hf O Hf O O Hf O Hf O O Hf Hf O Hf O Hf O O O O O O Hf O O O O O Hf O Hf O O Hf Hf O O Hf O O O O O O O O O Hf O O O O Hf O O Hf Hf Hf O O Hf O Hf Hf O O O O O Hf O Eu O O Y Eu Y Y O Y Y O O O O O O O O O Y", "tags": "10000100011111010100010000011110100100011101110110011100100100010010101011121212111122212122221111112211112121212221212212112212111122222222112211111111111111111111", "positions_angstrom": [[5.079, 4.459, 10.006], [2.27, 1.735, 8.24], [4.449, 5.534, 6.043], [8.019, 7.15, 5.05], [8.524, 3.012, 6.275], [0.063, 5.456, 10.294], [5.318, 6.712, 5.302], [0.569, 9.319, 8.49], [6.514, 10.289, 7.54], [2.845, 0.743, 9.425], [6.444, 7.67, 13.818], [5.814, 8.475, 9.591], [1.514, 3.221, 12.012], [2.032, 9.073, 11.183], [6.81, 8.898, 8.358], [8.571, 1.492, 12.504], [5.598, 1.404, 5.677], [8.325, 9.059, 8.985], [6.651, 0.181, 5.942], [6.735, 7.722, 7.248], [9.37, 0.597, 7.694], [1.69, 1.914, 12.956], [8.494, 4.187, 7.387], [1.124, 5.967, 8.166], [9.398, 8.479, 6.741], [2.342, 7.92, 7.019], [1.857, 1.486, 6.652], [10.037, 3.938, 9.978], [4.182, 1.342, 10.115], [0.947, 1.06, 17.621], [7.856, 2.749, 11.768], [7.057, 4.287, 8.088], [4.288, 5.542, 12.428], [2.818, 5.676, 5.949], [5.484, 4.293, 8.432], [3.055, 3.498, 11.545], [4.62, 2.615, 6.175], [8.17, 0.663, 5.506], [8.886, 5.684, 6.971], [5.287, 8.881, 11.084], [5.269, 7.419, 14.947], [6.007, 10.332, 11.305], [1.88, 10.378, 6.421], [5.87, 8.099, 12.37], [0.667, 2.946, 10.615], [1.365, 6.278, 9.759], [4.791, 5.529, 7.638], [3.86, 4.832, 11.051], [5.085, 1.599, 12.756], [1.972, 9.331, 7.654], [1.638, 6.504, 6.699], [8.723, 3.762, 10.891], [1.219, 9.154, 12.556], [7.17, 4.823, 14.068], [9.27, 1.555, 6.371], [6.573, 7.714, 5.628], [1.439, 7.804, 10.31], [0.367, 1.914, 6.094], [4.869, 4.063, 5.443], [6.636, 2.277, 10.788], [4.868, 2.918, 7.777], [9.285, 6.987, 6.089], [3.149, 9.836, 8.646], [7.241, 3.647, 12.996], [9.59, 3.572, 8.415], [6.321, 9.27, 5.156], [5.381, 1.342, 11.197], [9.541, 9.507, 7.997], [1.856, 0.128, 10.578], [3.066, 2.214, 5.855], [2.79, 5.663, 10.169], [0.346, 6.641, 5.697], [1.519, 7.056, 16.954], [8.021, 3.967, 19.856], [9.89, 5.257, 20.161], [3.142, 0.651, 22.413], [4.918, 7.665, 19.248], [8.391, 9.742, 21.934], [4.538, 9.662, 19.752], [6.64, 7.337, 23.947], [1.42, 4.946, 19.68], [5.059, 5.759, 17.467], [7.271, 7.251, 17.102], [8.362, 10.453, 19.578], [10.141, 5.898, 22.424], [3.137, 4.524, 23.898], [8.394, 3.234, 23.52], [6.422, 0.228, 20.114], [4.892, 8.485, 23.518], [8.486, 4.855, 18.113], [1.392, 7.014, 22.132], [4.89, 1.769, 22.127], [4.892, 7.016, 22.129], [3.139, 9.774, 23.881], [6.13, 3.869, 18.829], [5.321, 7.811, 17.111], [3.179, 5.642, 20.288], [3.239, 8.15, 16.732], [10.219, 0.482, 20.286], [8.003, 0.126, 17.585], [10.14, 7.336, 23.947], [3.141, 5.897, 22.424], [1.646, 2.966, 19.227], [5.053, 5.606, 19.524], [6.854, 5.794, 20.326], [2.073, 4.993, 17.707], [6.64, 5.901, 22.421], [2.079, 3.04, 17.047], [10.145, 2.084, 23.94], [2.166, 0.259, 14.966], [8.391, 8.488, 23.519], [8.343, 4.771, 15.201], [8.396, 4.493, 21.941], [1.395, 1.768, 22.122], [1.387, 9.74, 21.934], [2.56, 9.711, 18.868], [6.644, 9.78, 23.89], [0.831, 6.842, 18.912], [4.897, 9.741, 21.935], [10.146, 4.526, 23.898], [1.544, 0.904, 19.59], [3.141, 2.081, 23.947], [3.495, 1.516, 17.136], [9.953, 6.714, 16.69], [4.887, 4.49, 21.941], [4.891, 3.233, 23.522], [0.325, 3.239, 16.099], [6.642, 4.527, 23.892], [2.338, 10.083, 16.833], [6.851, 4.712, 16.889], [9.331, 6.698, 18.615], [1.778, 6.212, 15.169], [8.39, 7.017, 22.13], [10.143, 0.649, 22.414], [6.641, 2.087, 23.943], [1.392, 8.484, 23.518], [6.641, 0.651, 22.415], [3.144, 7.334, 23.95], [10.141, 9.778, 23.889], [8.393, 1.768, 22.127], [3.416, 0.816, 20.381], [8.531, 2.175, 19.202], [1.394, 3.233, 23.52], [1.392, 4.489, 21.939], [8.85, 8.912, 16.364], [0.683, 8.949, 16.607], [7.232, 2.785, 16.608], [3.672, 1.713, 14.38], [9.23, 1.89, 16.878], [0.043, 4.955, 14.794], [7.096, 0.477, 13.864], [3.678, 8.865, 11.254], [3.814, 5.566, 14.497], [5.774, 1.34, 17.359], [9.178, 0.38, 15.128], [8.892, 8.593, 18.942], [7.444, 8.822, 14.418], [5.848, 4.684, 15.018], [5.215, 9.753, 17.832], [0.82, 4.358, 12.924], [7.273, 6.315, 13.461], [5.572, 0.854, 15.306], [3.12, 3.596, 15.367], [0.425, 0.33, 13.585]]}, "structure_after_r2SCAN": {"cell_angstrom": [10.5, 10.5, 29.0], "elements": "O O Si O O O O O O Si Si O Si Si Si O O O Si O O O Si O O O Si Si O O Si O O O Si O Si O O Si O O O O O Si O Si O Si Si O O Si Si Si O O O O O Si O O O O Si Si O O O O Hf Hf O Hf O O Hf O Hf O O Hf Hf O Hf O Hf O O O O O O Hf O O O O O Hf O Hf O O Hf Hf O O Hf O O O O O O O O O Hf O O O O Hf O O Hf Hf Hf O O Hf O Hf Hf O O O O O Hf O Eu O O Y Eu Y Y O Y Y O O O O O O O O O Y", "tags": "10000100011111010100010000011110100100011101110110011100100100010010101011121212111122212122221111112211112121212221212212112212111122222222112211111111111111111111", "positions_angstrom": [[5.104, 4.421, 10.005], [2.27, 1.735, 8.24], [4.449, 5.534, 6.043], [8.019, 7.15, 5.05], [8.524, 3.012, 6.275], [0.048, 5.43, 10.277], [5.318, 6.712, 5.302], [0.569, 9.319, 8.49], [6.514, 10.289, 7.54], [2.831, 0.732, 9.419], [6.33, 7.428, 13.64], [5.758, 8.538, 9.548], [1.537, 3.123, 11.917], [1.97, 9.046, 11.14], [6.81, 8.898, 8.358], [8.639, 1.326, 12.388], [5.598, 1.404, 5.677], [8.324, 9.05, 8.989], [6.651, 0.181, 5.942], [6.735, 7.722, 7.248], [9.37, 0.597, 7.694], [1.661, 1.793, 12.823], [8.494, 4.187, 7.387], [1.124, 5.967, 8.166], [9.398, 8.479, 6.741], [2.342, 7.92, 7.019], [1.857, 1.486, 6.652], [10.058, 3.908, 9.954], [4.203, 1.258, 10.087], [0.817, 0.707, 17.377], [7.902, 2.568, 11.644], [7.057, 4.287, 8.088], [4.256, 5.464, 12.392], [2.818, 5.676, 5.949], [5.484, 4.293, 8.432], [3.078, 3.398, 11.462], [4.62, 2.615, 6.175], [8.17, 0.663, 5.506], [8.886, 5.684, 6.971], [5.211, 8.81, 11.055], [5.158, 7.171, 14.767], [5.927, 10.23, 11.471], [1.88, 10.378, 6.421], [5.793, 7.839, 12.181], [0.71, 2.901, 10.507], [1.363, 6.237, 9.752], [4.791, 5.529, 7.638], [3.855, 4.764, 11.016], [5.096, 1.695, 12.677], [1.972, 9.331, 7.654], [1.638, 6.504, 6.699], [8.765, 3.658, 10.87], [1.093, 9.08, 12.47], [7.066, 4.594, 13.898], [9.27, 1.555, 6.371], [6.573, 7.714, 5.628], [1.446, 7.767, 10.256], [0.367, 1.914, 6.094], [4.869, 4.063, 5.443], [6.718, 2.053, 10.639], [4.868, 2.918, 7.777], [9.285, 6.987, 6.089], [3.149, 9.836, 8.646], [7.2, 3.427, 12.838], [9.59, 3.572, 8.415], [6.321, 9.27, 5.156], [5.395, 1.277, 11.164], [9.541, 9.507, 7.997], [1.819, 0.112, 10.55], [3.066, 2.214, 5.855], [2.776, 5.592, 10.144], [0.346, 6.641, 5.697], [1.365, 6.783, 16.804], [7.822, 3.596, 19.589], [9.685, 4.852, 19.916], [2.95, 0.143, 22.132], [4.713, 7.275, 19.014], [8.2, 9.235, 21.653], [4.348, 9.254, 19.49], [6.449, 6.83, 23.666], [1.217, 4.542, 19.429], [4.825, 5.418, 17.202], [7.088, 6.78, 16.912], [8.169, 10.051, 19.334], [9.95, 5.391, 22.143], [2.946, 4.017, 23.617], [8.203, 2.726, 23.24], [6.236, -0.221, 19.888], [4.701, 7.978, 23.237], [8.35, 4.434, 17.846], [1.201, 6.507, 21.851], [4.699, 1.262, 21.846], [4.7, 6.509, 21.848], [2.948, 9.267, 23.6], [5.94, 3.521, 18.531], [5.157, 7.454, 16.884], [2.994, 5.19, 20.023], [3.107, 7.814, 16.485], [10.032, 0.059, 20.003], [7.815, -0.214, 17.367], [9.948, 6.829, 23.666], [2.95, 5.39, 22.143], [1.449, 2.574, 18.992], [4.844, 5.235, 19.252], [6.657, 5.375, 20.055], [1.849, 4.617, 17.494], [6.449, 5.393, 22.14], [1.921, 2.679, 16.822], [9.954, 1.576, 23.66], [2.0, 0.07, 14.781], [8.2, 7.981, 23.238], [8.206, 4.485, 15.062], [8.205, 3.985, 21.66], [1.204, 1.261, 21.841], [1.196, 9.233, 21.653], [2.37, 9.325, 18.59], [6.452, 9.273, 23.609], [0.627, 6.465, 18.708], [4.705, 9.234, 21.654], [9.955, 4.019, 23.618], [1.36, 0.509, 19.333], [2.95, 1.573, 23.666], [3.361, 1.17, 16.949], [9.813, 6.396, 16.47], [4.696, 3.983, 21.661], [4.699, 2.726, 23.242], [0.224, 2.895, 15.797], [6.45, 4.02, 23.611], [2.222, 9.767, 16.569], [6.659, 4.4, 16.664], [9.139, 6.309, 18.358], [1.637, 5.931, 15.055], [8.199, 6.51, 21.849], [9.952, 0.142, 22.133], [6.45, 1.579, 23.662], [1.2, 7.977, 23.238], [6.45, 0.144, 22.135], [2.952, 6.827, 23.669], [9.949, 9.271, 23.608], [8.201, 1.261, 21.847], [3.221, 0.384, 20.124], [8.276, 1.785, 19.002], [1.203, 2.726, 23.239], [1.2, 3.982, 21.658], [8.732, 8.597, 16.133], [0.569, 8.633, 16.376], [7.002, 2.451, 16.306], [3.578, 1.464, 14.204], [9.051, 1.659, 16.696], [-0.097, 4.722, 14.652], [7.026, 0.291, 13.74], [3.611, 8.857, 11.26], [3.653, 5.312, 14.415], [5.621, 0.989, 17.155], [9.028, 0.156, 14.937], [8.697, 8.208, 18.669], [7.306, 8.6, 14.229], [5.722, 4.44, 14.803], [5.055, 9.373, 17.6], [0.859, 4.27, 12.815], [7.201, 6.092, 13.321], [5.394, 0.437, 15.104], [3.036, 3.3, 15.244], [0.246, 0.283, 13.4]]}, "run_times": ["melt and quench of 2 cells with the learned potential PET-MAD, 64 runs (164 atoms): 2,312 to 5,777 s each on 4 vCPUs (AMD EPYC, Intel Xeon).", "r²SCAN relaxation in VASP, 128 runs (164 atoms): 1,114 to 4,416 s each on 16 vCPUs (AMD EPYC, Intel Xeon).", "HSE06 single point in VASP, 4 runs (164 atoms): 1,417 to 2,151 s each on 16 vCPUs (AMD EPYC)."]}